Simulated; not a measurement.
{"property": "formation energy and charge levels of a defect in a 2D semiconductor or insulator", "host": "monolayer SnS (puckered)", "formula": "SnS", "defect": "an adatom of H", "symbol": "H_ad", "series": ["Adatoms on monolayer SnS, with what is put in changing", "Monolayers with H as an adatom, with the host changing"], "method": "Plane-wave PAW DFT in our DFT code, on a free-standing monolayer that repeats only in its plane, with no symmetry and no vibrations. r²SCAN+rVV10 made 95 rough relaxations in a cell of 48 sites at one k-point, from different sites, remade bonds, random moves and net spins, and from the lowest neutral shapes among 120 relaxations in the learned potential PET-MAD and in another. r²SCAN+rVV10 relaxed the lowest few at each charge in the main cell of 100 sites at Γ, and HSE06, which has no dispersion here, relaxed the lowest few of those, and each charge's shape at the next. r²SCAN+rVV10 also tried HSE06's lowest. rev-vdW-DF2 relaxed only r²SCAN+rVV10's lowest, or failing that HSE06's. Each of these three functionals has its own lattice, which is held. Forces were brought under 0.025 eV/Å. The charges from −2 to +2 were tried. The screened hybrid is a single point on HSE06's structure. It is r²SCAN with a share of exact exchange that follows the sheet's calculated screening, from 10% at short range to 100% at long range. Spin–orbit coupling is only in the values that name it, which are single points with any moment along the normal. Each listed charge's lowest state in the main cell was tested by our DFT code's search for lower electronic states. A charged cell is corrected to a lone defect by our own form of the dielectric-slab correction (after Komsa and others, Phys. Rev. X 4, 031044), with r²SCAN+rVV10's static polarisabilities and the far atoms' potentials.", "lab_check_and_known_error": "This kind missed its lab check for levels, sites and ionisation energies, and passed it for the type of doping. The levels were measured by tunnelling in Mo and W dichalcogenides on substrates, while these sheets are free, and are themselves uncertain by 0.1 to 0.35 eV. With spin–orbit shifts added, HSE06's one-electron levels missed 21 measured depths by 0.30 eV on average (14% of the gap, against a mark of 10%), mostly by being shallower, and ordered 87% of clearly different pairs rightly. Its charge transition levels missed 12 by 0.29 eV (15%), the screened hybrid's by 0.27 (14%), and both ordered only 55% rightly. HSE06 had the measured type of doping in 24 of 26 cases, and the site, shape or spin in 10 of 14, some of them measured on thicker crystals, and two hosts' ionisation energies missed by 3% on average. Before doubtful measurements were set aside those were 25 of 29, 10 of 15 and, for three hosts, 6%. No formation energy was checked against a measurement. In r²SCAN+rVV10, and mostly in Mo and W dichalcogenides, a cell about twice as large moved formation energies and levels by 0.02 eV on average (under 1% of the mean energy or gap), though a shallow carrier's can move by 0.2. In that functional VASP repeated 49 formation energies to 0.02 eV on average (0.7% of their mean size), and 99 levels to under 0.01 eV (0.3% of the gap). In 59 cases from across this kind, a search with three times the starts found an HSE06 state that was over 0.1 eV lower (4% of a typical gap) at 10 of 195 charges, by up to 0.85 eV, though at none in a Mo or W dichalcogenide.", "definitions": "A defect counts as named while its guests stay near their sites and no other atom leaves its own by most of a bond. Other defects of the same atoms, such as swaps, weren't searched in full. Charge transition levels are thermodynamic, between the lowest shapes and spins found at each charge, and include the weakly screened energy of charging a sheet in vacuum. Of the band gaps, only the screened hybrid's and G₀W₀'s have that energy too, so a level just beyond another method's edge (a negative depth) can be inside a free sheet's gap. The screened hybrid's depths can be a few tenths of an eV too large, as its gap is mostly wider than G₀W₀'s and lacks spin–orbit coupling. A substrate or a dielectric would narrow the gap, and make donors and acceptors shallower. A carrier spreads over the cell if its mean weight on the outer half of the atoms is over 60% of that on all. A charge that is only such a carrier isn't counted, and a method that doesn't hold a charge has no value for its levels. A defect that is positive at mid-gap acts as a donor, and one that is negative as an acceptor, while a neutral one may still be a deep trap. There two charges are given where a level lies within 0.1 eV, and a neutral defect's spread carrier counts as given up. The screening length is 2π times the in-plane polarisability. One-electron levels are Kohn–Sham eigenvalues above that method's valence band, aligned by the far atoms with no charge correction. They're among the ten bands on either side of the last filled one, less those that spread over the cell. Without spin or spin–orbit coupling each holds two electrons. HSE06's solid reservoirs have r²SCAN+rVV10's cells, which are scaled to its own minimum unless they hold layers, chains or molecules. In a limit that is rich in one of the host's elements, the monolayer sets the other's, and no further compound is considered. A method in which the monolayer is unstable against its elements has no such limits. Heights count from the bent sheet, and nearest atoms are in Å from the defect's middle, with z along the normal. Moments are Hirshfeld's. A small v is a vacancy.", "notes": ["At the charge +2, r²SCAN+rVV10 didn't hold a further hole at the defect.", "At the charge -2, r²SCAN+rVV10 didn't hold a further electron at the defect."], "host_values": {"lattice_constants_Å": {"HSE06": [3.965, 4.439], "r²SCAN+rVV10": [3.959, 4.353], "rev-vdW-DF2": [4.053, 4.243]}, "bonds_in_HSE06_Å": {"Sn–S": [2.57, 2.66]}, "band_gap_eV": {"HSE06": 2.23, "screened hybrid": 3.08, "r²SCAN+rVV10": 1.87, "rev-vdW-DF2": 1.51, "r²SCAN+rVV10 with spin–orbit coupling": 1.79, "G₀W₀ from r²SCAN, on HSE06's structure": 3.07}, "valence_band_from_the_vacuum_eV": {"HSE06": -5.21, "screened hybrid": -5.67, "r²SCAN+rVV10": -4.95, "rev-vdW-DF2": -4.79, "r²SCAN+rVV10 with spin–orbit coupling": -4.96}, "static_screening_length_in_r²SCAN+rVV10_Å": 79.6, "carriers_trapped_by_the_perfect_sheet": {"about": "In the same cells and methods, the sheet with no defect was searched for a pair of holes or of electrons that traps itself, from joined atoms and broken bonds, and in HSE06 for a single carrier, from a few distortions. A positive depth means that they are lower trapped than in the band, and a negative one that the state is metastable. No barrier to trapping was calculated, and none of this was checked against a measurement.", "states": [{"carriers": "an electron", "structure_in_HSE06": "Of the host's atoms, these have drawn together: S–Sn from 3.37 to 2.67 Å. Of the host's atoms, these have drawn apart: S–Sn from 2.66 to 3.12 Å, S–Sn from 2.66 to 3.15 Å and S–Sn from 2.66 to 3.26 Å. The sheet bends by 0.3 Å across the cell. The largest moment is 0.31 μB, on Sn.", "transition": "(0/-1)", "below_the_conduction_band_eV": {"HSE06": -0.44, "screened hybrid": -0.01}}, {"carriers": "two electrons", "structure_in_HSE06": "Of the host's atoms, these have drawn together: S–Sn from 3.37 to 2.61 Å, S–Sn from 3.37 to 2.69 Å, S–Sn from 3.37 to 2.75 Å and Sn–Sn from 4.16 to 3.01 Å. Of the host's atoms, these have drawn apart: S–Sn from 2.66 to 3.18 Å, S–Sn from 2.66 to 3.24 Å and S–Sn from 2.66 to 3.52 Å. The sheet bends by 0.4 Å across the cell.", "transition": "(0/-2)", "below_the_conduction_band_eV": {"HSE06": -0.16, "screened hybrid": 0.28, "r²SCAN+rVV10": -0.3}}, {"carriers": "a hole", "structure_in_HSE06": "No bond is made or broken. The sheet bends by 0.2 Å across the cell. The largest moment is 0.32 μB, on Sn.", "transition": "(+1/0)", "above_the_valence_band_eV": {"HSE06": -0.15, "screened hybrid": 0.23}}, {"carriers": "two holes", "structure_in_HSE06": "Of the host's atoms, these have drawn together: S–Sn from 3.37 to 2.60 Å (×2). Of the host's atoms, these have drawn apart: S–Sn from 2.66 to 3.47 Å (×2). The sheet bends by 0.5 Å across the cell.", "transition": "(+2/0)", "above_the_valence_band_eV": {"HSE06": -0.08, "screened hybrid": 0.26, "r²SCAN+rVV10": -0.36}}]}, "formation_energy_eV_per_formula_unit": {"HSE06": -0.82, "r²SCAN+rVV10": -0.77, "rev-vdW-DF2": -0.83}}, "formation_energy_when_neutral_eV": {"from H₂ gas": {"HSE06": 1.41, "r²SCAN+rVV10": 1.29, "rev-vdW-DF2": 1.28}}, "energy_released_as_the_free_neutral_atom_joins_the_sheet_eV": {"HSE06": 0.86, "r²SCAN+rVV10": 1.04, "rev-vdW-DF2": 1.15}, "charge_with_the_Fermi_level_at_mid_gap": {"HSE06": "+1", "screened hybrid": "+1", "r²SCAN+rVV10": "+1 or -1", "rev-vdW-DF2": "+1"}, "charges_stable_within_the_gap": {"HSE06": [1, -1], "screened hybrid": [1, -1]}, "charge_transition_levels": [{"transition": "(+1/0)", "from_the_vacuum_eV": {"HSE06": -3.59, "screened hybrid": -3.73, "r²SCAN+rVV10": -3.81, "rev-vdW-DF2": -3.78, "r²SCAN+rVV10 with spin–orbit coupling": -3.83}, "above_the_valence_band_eV": {"HSE06": 1.62, "screened hybrid": 1.94, "r²SCAN+rVV10": 1.14, "rev-vdW-DF2": 1.01, "r²SCAN+rVV10 with spin–orbit coupling": 1.13}, "below_the_conduction_band_eV": {"HSE06": 0.61, "screened hybrid": 1.15, "r²SCAN+rVV10": 0.73, "rev-vdW-DF2": 0.5, "r²SCAN+rVV10 with spin–orbit coupling": 0.65}, "notes_on_the_results": {"caution": ["In HSE06 the charge 0 is never the lowest (negative U)."]}}, {"transition": "(0/-1)", "from_the_vacuum_eV": {"HSE06": -4.22, "screened hybrid": -4.28, "r²SCAN+rVV10": -4.12, "rev-vdW-DF2": -3.95, "r²SCAN+rVV10 with spin–orbit coupling": -4.13}, "above_the_valence_band_eV": {"HSE06": 0.99, "screened hybrid": 1.39, "r²SCAN+rVV10": 0.84, "rev-vdW-DF2": 0.84, "r²SCAN+rVV10 with spin–orbit coupling": 0.83}, "below_the_conduction_band_eV": {"HSE06": 1.25, "screened hybrid": 1.69, "r²SCAN+rVV10": 1.03, "rev-vdW-DF2": 0.66, "r²SCAN+rVV10 with spin–orbit coupling": 0.95}, "notes_on_the_results": {"caution": ["In HSE06 the charge 0 is never the lowest (negative U)."]}}, {"transition": "(+1/-1)", "from_the_vacuum_eV": {"HSE06": -3.91, "screened hybrid": -4.01, "r²SCAN+rVV10": -3.96, "rev-vdW-DF2": -3.87, "r²SCAN+rVV10 with spin–orbit coupling": -3.98}, "above_the_valence_band_eV": {"HSE06": 1.3, "screened hybrid": 1.67, "r²SCAN+rVV10": 0.99, "rev-vdW-DF2": 0.93, "r²SCAN+rVV10 with spin–orbit coupling": 0.98}, "below_the_conduction_band_eV": {"HSE06": 0.93, "screened hybrid": 1.42, "r²SCAN+rVV10": 0.88, "rev-vdW-DF2": 0.58, "r²SCAN+rVV10 with spin–orbit coupling": 0.8}}], "agreement_of_the_methods": "HSE06, r²SCAN+rVV10 and rev-vdW-DF2 agree on the sign of the formation energy from the elements, and span 0.13 eV, or 9% of the largest. HSE06, screened hybrid, r²SCAN+rVV10 and rev-vdW-DF2 agree on its charge at mid-gap, though a level lies close to there. From the vacuum, the 4 functionals' (+1/0) levels span 0.22 eV, or 10% of HSE06's gap. From the vacuum, the 4 functionals' (0/-1) levels span 0.33 eV, or 15% of HSE06's gap. From the vacuum, the 4 functionals' (+1/-1) levels span 0.14 eV, or 6% of HSE06's gap.", "states": [{"charge": 1, "method": "HSE06", "net_spin_μB": 0, "structure": "One H lies 0.47 Å beyond the sheet's outer plane of atoms, in line with a site of Sn on the sheet's far side along the normal, with 1 S at 1.35 Å.", "Bader_charges_e": ["H -0.01"], "one_electron_levels_in_the_gap_eV": {"HSE06": [], "r²SCAN+rVV10 with spin–orbit coupling": []}, "charge_correction_eV": 0.53, "nearest_atoms": ["H 0.00 0.00 1.95", "S 0.01 0.96 1.00", "Sn -1.97 -2.26 1.50", "Sn 1.99 -2.25 1.50", "Sn -2.22 2.61 1.53", "Sn 0.01 -0.01 -1.51", "Sn 2.24 2.61 1.53", "S -1.95 -1.63 -0.99", "S 1.97 -1.63 -0.99"], "next_states_found": [{"higher_by_eV": {"HSE06": 0.07}, "net_spin_μB": 0, "structure": "One H lies 1.09 Å beyond the sheet's outer plane of atoms, in line with a site of S on the sheet's far side along the normal, with 1 Sn at 1.69 Å."}]}, {"charge": 0, "method": "HSE06", "net_spin_μB": 1, "structure": "One H lies 1.68 Å beyond the sheet's outer plane of atoms, in line with a site of Sn along the normal, with 1 Sn at 1.79 Å. The sheet bends by 0.2 Å across the cell.", "largest_moments_μB": ["Sn 0.33", "S 0.22", "H 0.17"], "Bader_charges_e": ["H -0.33"], "one_electron_levels_in_the_gap_eV": {"HSE06": ["0.80: up, filled, 46% on S, 40% on Sn, 14% on H", "1.87: down, empty, 44% on Sn, 41% on S, 16% on H"], "r²SCAN+rVV10 with spin–orbit coupling": ["0.73: filled", "1.37: empty"]}, "nearest_atoms": ["H 0.00 0.00 2.99", "Sn 0.00 -0.10 1.21", "S 1.93 -1.79 1.02", "S -1.94 -1.79 1.02", "S 1.93 2.45 0.90", "S -1.94 2.45 0.90"], "next_states_found": [{"higher_by_eV": {"HSE06": 0.0}, "net_spin_μB": 1, "structure": "One H lies 1.32 Å beyond the sheet's outer plane of atoms, in line with a site of S along the normal, with 1 S at 1.36 Å. Of the host's atoms, these have drawn apart: S–Sn from 2.57 to 3.37 Å."}, {"higher_by_eV": {"HSE06": 0.24}, "net_spin_μB": 1, "structure": "One H lies 0.38 Å beyond the sheet's outer plane of atoms, in line with a site of Sn on the sheet's far side along the normal, with 1 S at 1.36 Å."}]}, {"charge": -1, "method": "HSE06", "net_spin_μB": 0, "structure": "One H lies 0.40 Å beyond the sheet's outer plane of atoms, bridging two atoms, with 2 Sn at 1.95 Å. The sheet bends by 0.5 Å across the cell.", "Bader_charges_e": ["H -0.45"], "one_electron_levels_in_the_gap_eV": {"HSE06": ["0.06: filled, 52% on S, 44% on Sn"], "r²SCAN+rVV10 with spin–orbit coupling": ["0.04 (×2): filled"]}, "charge_correction_eV": 0.51, "nearest_atoms": ["H 0.00 0.00 2.26", "Sn -1.75 -0.84 2.07", "Sn 1.75 -0.84 2.07", "S 0.00 2.45 1.41", "S 0.00 -2.74 1.48", "S -1.89 -0.18 -0.40", "S 1.89 -0.18 -0.40", "Sn 0.00 1.55 -0.98"], "next_states_found": [{"higher_by_eV": {"HSE06": 0.14}, "net_spin_μB": 0, "structure": "One H lies 1.95 Å beyond the sheet's outer plane of atoms, leaning from its nearest atom, with 1 Sn at 1.81 Å. Of the host's atoms, these have drawn apart: S–Sn from 2.57 to 3.66 Å. The sheet bends by 0.1 Å across the cell."}]}], "lowest_neutral_shapes_of_the_search": [{"method": "r²SCAN+rVV10, roughly, in the small cell", "above_the_lowest_eV": 0.0, "net_spin_μB": 1, "structure": "One H lies 1.68 Å beyond the sheet's outer plane of atoms, in line with a site of Sn along the normal, with 1 Sn at 1.79 Å."}, {"method": "r²SCAN+rVV10, roughly, in the small cell", "above_the_lowest_eV": 0.07, "net_spin_μB": 1, "structure": "One H lies 1.28 Å beyond the sheet's outer plane of atoms, in line with a site of S along the normal, with 1 S at 1.36 Å. Of the host's atoms, these have drawn apart: S–Sn from 2.57 to 3.28 Å."}, {"method": "r²SCAN+rVV10, roughly, in the small cell", "above_the_lowest_eV": 0.32, "net_spin_μB": 1, "structure": "One H lies 0.04 Å beyond the sheet's outer plane of atoms, leaning from its nearest atom, with 1 S at 1.40 Å. Of the host's atoms, these have drawn apart: S–Sn from 2.67 to 3.68 Å."}, {"method": "r²SCAN+rVV10, roughly, in the small cell", "above_the_lowest_eV": 0.38, "net_spin_μB": 1, "structure": "One H lies 0.19 Å beyond the sheet's outer plane of atoms, with 1 S at 1.67 Å and 1 Sn at 2.00 Å."}], "run_times": ["r²SCAN+rVV10 single point in our DFT code (48 atoms): 20 s on 4 vCPUs (AMD EPYC).", "r²SCAN+rVV10 rough relaxations of the search, up to eight in turn, in our DFT code, 17 runs (49 atoms): 96 to 3,785 s each on 4 vCPUs (AMD EPYC, Intel Xeon).", "relaxations with a learned potential, and not DFT (49 atoms): 9 s on one shared H100.", "relaxations with the learned potential PET-MAD, and not DFT (49 atoms): 103 s on 16 vCPUs (AMD EPYC).", "r²SCAN+rVV10 single point in our DFT code, 5 runs (100 to 101 atoms): 37 to 118 s each on 16 vCPUs (AMD EPYC, Intel Xeon).", "r²SCAN+rVV10 relaxation in our DFT code, 11 runs (101 atoms): 57 to 359 s each on 16 vCPUs (AMD EPYC, Intel Xeon).", "HSE06 single point in our DFT code (100 atoms): 16 s on one H200.", "HSE06 relaxation in our DFT code, 11 runs (101 atoms): 12 to 40 s each on one H200.", "HSE06 search for a lower electronic state in our DFT code, 3 runs (101 atoms): 32 to 42 s each on one H200.", "HSE06 search for a lower electronic state in our DFT code, in which at least one calculation stopped for want of memory (101 atoms): 1,283 s on 16 vCPUs (Intel Xeon).", "HSE06 search for a lower electronic state in our DFT code (101 atoms): 743 s on 60 vCPUs (Intel Xeon).", "r²SCAN+rVV10 search for a lower electronic state in our DFT code, 6 runs (101 atoms): 120 to 675 s each on 16 vCPUs (AMD EPYC, Intel Xeon).", "screened hybrid single point in our DFT code (100 atoms): 37 s on one H200.", "screened hybrid single point with a search for a lower electronic state in our DFT code, 3 runs (101 atoms): 44 to 111 s each on one H200.", "rev-vdW-DF2 single point in our DFT code (100 atoms): 46 s on 16 vCPUs (AMD EPYC).", "rev-vdW-DF2 relaxation with a search for a lower electronic state in our DFT code, 3 runs (101 atoms): 204 to 263 s each on 16 vCPUs (Intel Xeon).", "r²SCAN+rVV10 spin–orbit single point in our DFT code (100 atoms): 11 s on one H200.", "r²SCAN+rVV10 spin–orbit single point with a search for a lower electronic state in our DFT code, 3 runs (101 atoms): 11 to 27 s each on one H200.", "HSE06 search for a lower electronic state in our DFT code (101 atoms): 2,565 s on 16 vCPUs (AMD EPYC 9755)."]}